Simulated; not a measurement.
{"formula": "Ti2Pt2InSb", "space_group": "I-42d", "property": "refractive index and optical absorption", "method": {"name": "r²SCAN by independent particles, moved to HSE06's gap, without excitons, local fields, phonons or spin–orbit coupling", "program": "dft", "known_error": "In our tests on 54 crystals with direct gaps over 1.2 eV, it missed the refractive index measured below the gap by 3% on average, while Abbe numbers were about a quarter too high, and absorption near the edge was often only half the measured."}, "notes": ["If p, d or f levels of Pt and Sb form a band edge, spin–orbit coupling mixes them, which can brighten a weak or forbidden transition, though not one that parity forbids.", "The onsets share the error of HSE06's gap. In our tests on nine compounds of Pd, Pt or Ir without moments, none an oxide, fluoride or chloride, HSE06 missed the measured gap by 0.3 eV on average, either way.", "The remaining notes are on the crystal's structure and ground state.", "In an intermetallic compound, boride, carbide or silicide of a transition metal, the gap in r²SCAN can be too wide as well as too narrow.", "With spin–orbit coupling a gap in r²SCAN is usually too narrow, so it needn't be nearer the real one than the gap without."], "caution": "Some of these results are doubtful; see the notes after them.", "structure": {"cell": {"a": 6.185, "c": 12.414}, "sites": [["Ti", "8c", 0, 0, 0.245], ["Pt", "8d", 0.2559, 0.25, 0.125], ["In", "4a", 0, 0, 0], ["Sb", "4b", 0, 0, 0.5]], "relaxed_in": "r²SCAN", "starting_structure": "a calculated one from the Open Quantum Materials Database"}, "values": {"refractive_index_at_long_wavelengths": 4.2, "electronic_permittivity": 17.6, "refractive_index_at_589_nm": 7.3, "refractive_index_at_589_nm_by_polarisation": {"across c": 7.28, "along c": 7.35}, "birefringence_at_long_wavelengths": 0.001, "birefringence_at_589_nm": 0.076, "abbe_number": null, "onset_of_direct_absorption_at_1_per_μm_eV": 1.57, "onset_above_band_gap_eV": 0.29, "onset_of_direct_absorption_at_10_per_μm_eV": 1.89, "direct_absorption_at_589_nm_per_μm": 50, "efficiency_of_an_ideal_solar_cell_0.5_μm_thick_by_direct_absorption_percent": 24.1}, "ground_state": {"method": "r²SCAN", "program": "dft", "energy_above_hull_meV_per_atom": 0, "magnetic_order": "none"}, "notes_on_the_results": {"notes": ["Every transition is moved up by 0.36 eV, which makes the least direct gap 1.28 eV, as in HSE06. That is also its band gap.", "The transition across r²SCAN's least direct gap, at Γ, is forbidden or nearly so: its Kane energy 2|p|²/m is under 0.01 eV. The first transition at that point whose mean Kane energy is 1 eV or more lies 0.84 eV higher.", "The polarisations' onsets lie close together: their spread, from where one reaches 1 per μm to where all do, is 0.04 eV.", "Up to 8 eV, the mean ε₂, smoothed, has peaks of 38 at 2.2 eV and 15 at 5.4 eV.", "Light of 589 nm lies above the direct gap, so the index there is the real part of a complex one, which we haven't tested and which can change fast with the wavelength. The mean index doesn't rise from 656 nm to 486, where it is 6.10 and 4.13, so it has no Abbe number.", "Sunlight (AM1.5G) offers 36.3 mA/cm² above the band gap of 1.28 eV, of which a film 500 nm thick on a mirror, with no reflection at its front, absorbs 26.8. With only the radiative loss of a perfect absorber with that gap, a film's efficiency would be 24.1%.", "Spin–orbit coupling, which is left out, narrows the least direct gap by 0.05 eV, and may move the onsets by as much."]}, "run_times": {"this_property": ["HSE06 single point with band energies (12 atoms, 75 k-points, bands at 5 k-points): 61 s on 16 vCPUs (AMD EPYC).", "r²SCAN single point with independent-particle optics, 2 runs (12 atoms, 147 k-points): 30 s (1 k-point for the optics, 58 empty bands) and 8.6 min (87 empty bands) on 4 vCPUs (AMD EPYC).", "Together these used 53 vCPU-minutes."]}}